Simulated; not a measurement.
{"material": "amorphous SiO₂/largely crystalline HfO₂ with an oxide layer of 75% Ra and 25% Y", "family": "dipole layers between amorphous silica and largely crystalline hafnia", "design": {"dopant": "Ra", "codopant": "Y", "share": 25}, "added_cations_1e14_per_cm2": {"Ra": 5.44, "Y": 1.81}, "method": "Learned potentials made this structure. NEP89 quenched the two films, and PET-MAD relaxed them, and then, with every mass set to 25 u, melted the middle of the stack at 5000 K, held it at 3200 K for 4.5 ps, cooled it to 1400 K in 9 ps and then to 100 K, and relaxed it. r²SCAN at 500 eV (PAW, Γ point, dipole correction) then relaxed it for up to 12 steps, towards 0.12 eV/Å. Atoms tagged 0 stayed where the potentials put them, and those tagged 2 moved as one body. The undoped stacks' and crystalline oxides' values were calculated beforehand in the DFT code, with the same PAW files. A threshold shift is the vacuum step of a blank, which is the same stack with a layer of HfO₂, less this stack's.", "check_against_measurements": "This method missed its check: for six elements, differences between mean shifts were 0.32 V off, where 0.25 was allowed and predicting no change gives 0.44. That supports a large change's direction, and not its size. The other quantities are unchecked. No measured shift was compared for Ra. Measured with Y alone, in other stacks: −0.14 V for 0.1 nm of its oxide, and −0.22 V for 0.7 nm (Zheng et al., IEEE Transactions on Electron Devices, 2022).", "limits": "There is no silicon channel, gate metal or fixed charge, and the layer was put at the interface by hand. The potentials have no explicit long-range electrostatics. PET-MAD's energies favour large dipoles more than r²SCAN's do, so it probably exaggerates differences between layers. The slab's free faces can set its gap. The melt's height is fixed by an assumed volume for each oxide, which the added thickness mostly repeats.", "note": "This is one small glass. Its step scatters from glass to glass by 0.6 to 1.2 V, depending on the layer, so only the mean of many is a prediction. A state's shares are as the DFT code divides it among the atoms, and another division would give other shares.", "zero_of_the_shifts": "The blank only adds HfO₂ to HfO₂, which should shift nothing, yet its vacuum step lies 0.26 ± 0.05 V from that of the stack with no layer, for an unknown cause. So the zero of these shifts is unsure by about that much, and those from the blank were mostly more negative than the measured ones.", "threshold_shift_of_all_cells_V": {"mean": -0.952, "standard_error": 0.089, "cells": 128, "mean_from_the_stack_with_no_layer": -0.687}, "r2SCAN": {"vacuum_step_hafnia_less_silica_eV": 0.128, "slab_gap_eV": 3.567, "highest_filled_state_shares": {"O": 0.92, "Si": 0.0, "Hf": 0.04, "Ra": 0.05, "Y": 0.0}, "lowest_empty_state_shares": {"O": 0.66, "Si": 0.28, "Hf": 0.0, "Ra": 0.03, "Y": 0.03}, "threshold_shift_V": -1.95, "largest_force_left_eV_per_angstrom": 0.079, "dopants": {"Ra": {"effective_coordination_number": 5.77, "oxygen_bond_angstrom": 2.809, "share_of_its_oxygens_on_Si": 0.67, "share_of_its_oxygens_on_Hf": 0.37}, "Y": {"effective_coordination_number": 5.09, "oxygen_bond_angstrom": 2.256, "share_of_its_oxygens_on_Si": 1.0, "share_of_its_oxygens_on_Hf": 0.0}}, "Si_O_Si_bridges": 41, "oxygens_on_one_Si": 14, "O_O_bonds": 0}, "structure_from_the_learned_potentials": {"cell_angstrom": [10.5, 10.5, 30.0], "elements": "O O Si O O O O O O Si Si Si Si O O Si O Si O O O Si Si O O Si O O Si O O O O Si O Si Si O O Si O O O O O O O O Si O O O Si O O O O Si Si Si Si O Si Si O O O O O Si O O Hf O O Hf O Hf Hf O O O Hf Hf O O Hf O Hf O Hf O O O Hf O Hf O O O O O Hf O O O O O O O O O O O O O O O O Hf O O Hf Hf O O O Hf O O Hf Hf O O O Hf O O Hf Hf O Hf Hf Hf O Ra Ra Ra Y O O Ra Ra O Y O O O O Ra O", "tags": "11001001010010001110111011101010100111100110100101100101011000010011101021212121212121112222221211111221222211121111211111121122221122221221212211111111111111111", "positions_angstrom": [[7.746, 7.231, 11.398], [4.584, 8.212, 10.054], [0.344, 5.976, 6.301], [9.718, 9.804, 5.49], [5.888, 3.093, 10.778], [4.152, 6.838, 7.988], [7.251, 0.693, 5.374], [9.489, 2.57, 12.932], [0.529, 8.757, 7.608], [8.353, 1.447, 13.18], [0.458, 9.596, 8.98], [3.5, 6.407, 6.561], [4.079, 6.822, 10.861], [6.832, 5.11, 6.851], [0.654, 3.058, 8.033], [5.507, 4.121, 6.72], [7.152, 10.33, 9.829], [8.671, 0.364, 10.294], [8.169, 5.643, 9.317], [6.113, 8.684, 7.994], [0.788, 2.393, 10.671], [4.75, 3.83, 9.813], [1.698, 9.581, 13.588], [4.323, 5.068, 6.104], [2.484, 6.742, 11.025], [5.03, 6.096, 16.327], [3.208, 8.87, 13.93], [5.189, 3.599, 8.228], [0.2, 2.072, 9.273], [5.562, 2.706, 5.848], [9.131, 4.944, 11.747], [8.28, 10.356, 7.577], [6.915, 2.26, 13.013], [6.818, 10.139, 8.26], [4.544, 0.043, 5.458], [5.554, 2.063, 12.041], [4.603, 8.087, 13.815], [4.737, 7.298, 12.315], [9.607, 9.595, 9.931], [5.759, 1.071, 6.011], [3.595, 9.379, 7.608], [10.341, 6.92, 10.617], [4.802, 5.468, 10.359], [9.48, 6.137, 7.231], [5.91, 9.006, 13.805], [8.721, 3.647, 7.581], [3.735, 7.748, 5.599], [1.546, 8.885, 9.95], [0.486, 8.895, 5.974], [9.072, 1.762, 9.631], [1.083, 8.448, 12.505], [1.92, 6.02, 6.779], [4.563, 8.34, 8.412], [1.012, 4.176, 13.121], [1.916, 9.595, 5.53], [3.346, 3.262, 10.231], [0.292, 7.362, 5.405], [1.172, 7.741, 11.042], [9.89, 4.172, 13.033], [8.717, 0.44, 6.106], [3.476, 9.358, 5.98], [0.119, 4.393, 5.822], [10.071, 3.192, 6.817], [8.836, 6.226, 10.728], [9.642, 1.796, 6.104], [0.574, 0.648, 8.604], [0.852, 9.455, 14.94], [3.502, 6.296, 16.948], [9.203, 4.793, 14.362], [8.234, 5.179, 7.718], [8.379, 0.338, 11.906], [5.866, 0.78, 7.607], [6.631, 5.804, 23.099], [1.291, 5.471, 18.861], [4.882, 6.917, 22.808], [10.136, 6.859, 19.057], [6.629, 4.431, 24.571], [4.734, 4.152, 20.52], [1.383, 3.14, 24.199], [8.432, 5.541, 18.929], [3.133, 4.431, 24.57], [8.216, 8.024, 18.862], [8.382, 8.39, 24.195], [3.116, 1.528, 19.045], [1.384, 9.645, 22.613], [1.943, 0.591, 13.094], [8.52, 4.332, 20.55], [6.627, 0.301, 20.907], [3.13, 5.804, 23.097], [3.131, 9.681, 24.571], [10.132, 0.557, 23.095], [10.132, 4.433, 24.572], [3.132, 1.99, 24.626], [6.632, 7.24, 24.624], [1.248, 9.529, 20.486], [1.383, 4.395, 22.616], [3.122, 6.519, 18.962], [10.167, 5.58, 20.932], [9.747, 1.937, 17.28], [1.4, 2.758, 18.867], [6.655, 8.216, 20.775], [8.38, 4.395, 22.616], [8.382, 3.14, 24.199], [10.213, 7.217, 17.125], [10.132, 1.992, 24.623], [3.131, 7.24, 24.622], [4.882, 1.669, 22.809], [10.132, 7.243, 24.623], [7.891, 2.828, 19.411], [6.194, 6.876, 17.17], [6.759, 1.531, 16.993], [8.38, 9.645, 22.611], [4.915, 0.075, 18.838], [10.098, 0.297, 20.963], [5.379, 0.507, 11.754], [3.136, 0.008, 20.846], [8.381, 6.92, 22.808], [3.119, 5.553, 20.862], [6.631, 5.315, 20.904], [6.604, 1.321, 18.911], [4.61, 7.833, 19.435], [3.202, 1.578, 17.093], [10.136, 1.608, 19.183], [6.631, 0.554, 23.099], [1.25, 0.277, 18.928], [3.054, 2.977, 20.693], [10.131, 9.683, 24.565], [1.383, 8.39, 24.195], [4.881, 9.642, 22.614], [1.383, 1.672, 22.808], [8.36, 9.376, 20.476], [1.361, 4.129, 20.421], [4.883, 4.393, 22.614], [6.632, 1.99, 24.625], [6.632, 9.681, 24.57], [4.882, 8.388, 24.198], [8.445, 0.194, 18.932], [8.381, 1.671, 22.808], [3.131, 0.554, 23.1], [6.546, 6.804, 19.243], [1.381, 6.92, 22.807], [4.998, 9.488, 20.506], [10.131, 5.805, 23.1], [4.883, 3.139, 24.197], [8.439, 0.686, 14.541], [1.24, 6.526, 15.29], [8.693, 9.404, 16.483], [1.09, 1.789, 15.676], [2.299, 2.637, 12.043], [4.934, 5.343, 18.953], [4.749, 6.893, 14.856], [8.034, 3.892, 16.731], [5.002, 1.063, 15.324], [5.567, 4.683, 15.775], [6.44, 9.107, 11.689], [1.796, 7.99, 19.318], [10.092, 8.29, 20.542], [5.066, 2.592, 19.318], [4.385, 2.693, 12.973], [6.547, 5.123, 13.217], [10.134, 3.049, 20.654]]}, "structure_after_r2SCAN": {"cell_angstrom": [10.5, 10.5, 30.0], "elements": "O O Si O O O O O O Si Si Si Si O O Si O Si O O O Si Si O O Si O O Si O O O O Si O Si Si O O Si O O O O O O O O Si O O O Si O O O O Si Si Si Si O Si Si O O O O O Si O O Hf O O Hf O Hf Hf O O O Hf Hf O O Hf O Hf O Hf O O O Hf O Hf O O O O O Hf O O O O O O O O O O O O O O O O Hf O O Hf Hf O O O Hf O O Hf Hf O O O Hf O O Hf Hf O Hf Hf Hf O Ra Ra Ra Y O O Ra Ra O Y O O O O Ra O", "tags": "11001001010010001110111011101010100111100110100101100101011000010011101021212121212121112222221211111221222211121111211111121122221122221221212211111111111111111", "positions_angstrom": [[7.772, 7.232, 11.377], [4.59, 8.176, 10.043], [0.344, 5.976, 6.301], [9.718, 9.804, 5.49], [5.888, 2.981, 10.692], [4.152, 6.838, 7.988], [7.251, 0.693, 5.374], [9.503, 2.498, 12.73], [0.529, 8.757, 7.608], [8.36, 1.425, 13.114], [0.458, 9.596, 8.98], [3.5, 6.407, 6.561], [4.092, 6.76, 10.818], [6.832, 5.11, 6.851], [0.654, 3.058, 8.033], [5.507, 4.121, 6.72], [7.14, 10.3, 9.826], [8.658, 0.325, 10.296], [8.163, 5.649, 9.293], [6.113, 8.684, 7.994], [0.804, 2.364, 10.656], [4.738, 3.786, 9.812], [1.708, 9.468, 13.557], [4.323, 5.068, 6.104], [2.492, 6.667, 10.88], [4.72, 5.562, 16.142], [3.2, 8.736, 13.941], [5.189, 3.599, 8.228], [0.188, 2.063, 9.276], [5.562, 2.706, 5.848], [9.124, 4.918, 11.68], [8.28, 10.356, 7.577], [6.915, 2.207, 12.935], [6.818, 10.139, 8.26], [4.544, 0.043, 5.458], [5.56, 1.986, 11.979], [4.545, 7.864, 13.831], [4.708, 7.2, 12.28], [9.603, 9.572, 9.903], [5.759, 1.071, 6.011], [3.595, 9.379, 7.608], [10.349, 6.898, 10.537], [4.846, 5.415, 10.344], [9.48, 6.137, 7.231], [5.879, 8.763, 13.872], [8.721, 3.647, 7.581], [3.735, 7.748, 5.599], [1.565, 8.873, 9.909], [0.486, 8.895, 5.974], [9.064, 1.726, 9.629], [1.136, 8.359, 12.43], [1.92, 6.02, 6.779], [4.563, 8.34, 8.412], [0.961, 4.168, 13.075], [1.916, 9.595, 5.53], [3.323, 3.257, 10.232], [0.292, 7.362, 5.405], [1.2, 7.685, 10.966], [9.842, 4.097, 12.962], [8.717, 0.44, 6.106], [3.476, 9.358, 5.98], [0.119, 4.393, 5.822], [10.071, 3.192, 6.817], [8.845, 6.215, 10.708], [9.642, 1.796, 6.104], [0.574, 0.648, 8.604], [0.774, 9.307, 14.833], [3.189, 5.679, 16.743], [9.072, 4.608, 14.282], [8.234, 5.179, 7.718], [8.376, 0.253, 11.9], [5.866, 0.78, 7.607], [6.273, 4.967, 22.951], [0.936, 4.743, 18.666], [4.524, 6.08, 22.66], [9.761, 6.149, 18.837], [6.272, 3.594, 24.423], [4.384, 3.408, 20.361], [1.026, 2.303, 24.051], [8.126, 4.746, 18.721], [2.775, 3.594, 24.422], [7.863, 7.243, 18.736], [8.025, 7.553, 24.047], [2.786, 0.792, 18.914], [1.027, 8.808, 22.465], [2.01, 0.489, 13.108], [8.169, 3.565, 20.369], [6.267, -0.506, 20.773], [2.773, 4.967, 22.949], [2.774, 8.844, 24.423], [9.774, -0.28, 22.947], [9.774, 3.596, 24.424], [2.774, 1.153, 24.478], [6.274, 6.403, 24.476], [0.927, 8.76, 20.338], [1.026, 3.558, 22.468], [2.784, 5.756, 18.78], [9.81, 4.799, 20.793], [9.381, 1.097, 17.203], [1.005, 2.025, 18.704], [6.299, 7.43, 20.64], [8.023, 3.558, 22.468], [8.025, 2.303, 24.051], [10.001, 6.802, 17.047], [9.774, 1.155, 24.475], [2.773, 6.403, 24.474], [4.524, 0.832, 22.661], [9.774, 6.406, 24.475], [7.564, 2.044, 19.247], [5.859, 6.245, 17.067], [6.41, 0.674, 16.87], [8.023, 8.808, 22.463], [4.522, -0.675, 18.734], [9.746, -0.497, 20.832], [5.388, 0.412, 11.769], [2.794, -0.774, 20.765], [8.024, 6.083, 22.66], [2.753, 4.782, 20.704], [6.281, 4.533, 20.746], [6.26, 0.528, 18.786], [4.28, 7.044, 19.296], [2.963, 1.046, 17.018], [9.783, 0.831, 19.089], [6.274, -0.283, 22.951], [0.952, -0.455, 18.821], [2.688, 2.234, 20.499], [9.774, 8.846, 24.417], [1.025, 7.553, 24.047], [4.524, 8.805, 22.466], [1.026, 0.835, 22.66], [8.012, 8.566, 20.324], [0.989, 3.395, 20.238], [4.525, 3.556, 22.466], [6.275, 1.153, 24.477], [6.275, 8.844, 24.422], [4.525, 7.551, 24.05], [8.082, -0.584, 18.833], [8.024, 0.834, 22.66], [2.774, -0.282, 22.952], [6.204, 6.054, 19.087], [1.024, 6.083, 22.659], [4.629, 8.702, 20.361], [9.773, 4.968, 22.952], [4.525, 2.302, 24.049], [8.493, 0.778, 14.525], [1.037, 6.445, 15.135], [8.411, 9.134, 16.279], [0.781, 1.542, 15.711], [2.273, 2.604, 12.076], [4.566, 4.561, 18.77], [4.553, 6.573, 14.764], [7.666, 3.086, 16.545], [4.632, 0.837, 15.086], [5.248, 4.189, 15.497], [6.431, 9.014, 11.752], [1.553, 7.254, 19.226], [9.772, 7.522, 20.361], [4.774, 1.819, 19.268], [4.381, 2.661, 12.844], [6.484, 4.972, 13.175], [9.78, 2.291, 20.527]]}, "run_times": ["melt and quench of 2 cells with the learned potential PET-MAD, 64 runs (161 atoms): 4,298 to 8,013 s each on 4 vCPUs (AMD EPYC).", "r²SCAN relaxation, 128 runs (161 atoms): 317 to 2,439 s each on 16 vCPUs (AMD EPYC, Intel Xeon).", "HSE06 single point, 4 runs (161 atoms): 705 to 939 s each on 16 vCPUs (AMD EPYC, Intel Xeon)."]}